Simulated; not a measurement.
{"formula": "Na6Hg3F14", "space_group": "P3", "property": "magnetic ground state among collinear orders", "method": {"name": "r²SCAN", "program": "dft", "known_error": "On insulators without a U in our tests, it told rightly whether a magnet has a net moment or is an antiferromagnet in 124 of 135, missed measured ordered moments by 0.4 μB on average, and gave an order to 9 of 22 that really have none. Its competing phases and elements may have used any of our builds. Put on one zero, their energies agreed within 0.13 meV per atom in nine of ten, but about one magnetic run in fifty ended in another state."}, "notes": ["The moments are spins alone, and a site's is that within a sphere whose radius is about 0.4 of its atom's shortest bond.", "A label such as Hg3 counts that element's sites, in the structure's order.", "The values with spin–orbit coupling rest on a further run, with no atom moved and the spins started along c. All the others leave it out."], "caution": "Some of these results are doubtful; see the notes after them.", "structure": {"cell": {"a": 8.369, "c": 5.723}, "sites": [["Na", "3d", 0.0571, 0.4565, 0], ["Na", "3d", 0.2385, 0.2213, 0.4917], ["Hg", "1a", 0, 0, 0.0232], ["Hg", "1b", "1/3", "2/3", 0.5368], ["Hg", "1c", "2/3", "1/3", 0.5135], ["F", "1a", 0, 0, 0.6616], ["F", "1b", "1/3", "2/3", 0.1739], ["F", "3d", 0.0284, 0.2271, 0.2515], ["F", "3d", 0.1557, 0.7254, 0.7709], ["F", "3d", 0.4383, 0.1705, 0.7223], ["F", "3d", 0.5024, 0.3994, 0.3072]], "relaxed_in": "r²SCAN", "starting_structure": "a calculated one from the Alexandria database"}, "values": {"magnetic_order": "ferromagnetic", "kind_of_order_is_decided_in_this_method": false, "net_moment_μB_per_formula_unit": 2.0, "magnetisation_T": 0.067, "site_moments_μB": {"Hg3": 0.58, "F5": 0.24, "F6": 0.22}, "with_spin_orbit": {"sizes_of_spin_moments_μB": {"Hg": {"from": 0.0, "to": 0.58}, "F": {"from": 0.0, "to": 0.24}}, "net_spin_moment_μB_per_formula_unit": 1.96}, "without_it_on_the_same_k_points": {"sizes_of_spin_moments_μB": {"Hg": {"from": 0.0, "to": 0.58}, "F": {"from": 0.0, "to": 0.24}}, "net_spin_moment_μB_per_formula_unit": 2.0}, "list_of_orders": [{"order": "parallel spins", "energy_meV_per_magnetic_atom": 0}, {"order": "spins opposed in none of the Hg3–Hg3 pairs at 5.72 Å and 2/3 at 8.37 Å", "energy_meV_per_magnetic_atom": 0.0}, {"order": "spins opposed in all of the Hg3–Hg3 pairs at 5.72 Å and none at 8.37 Å", "energy_meV_per_magnetic_atom": 0.1}, {"order": "spins opposed in all of the Hg3–Hg3 pairs at 5.72 Å and 2/3 at 8.37 Å", "energy_meV_per_magnetic_atom": 0.1}]}, "ground_state": {"method": "r²SCAN", "program": "dft", "energy_above_hull_meV_per_atom": 78}, "notes_on_the_results": {"notes": ["By their coarse meshes of k-points, the list's energies can be several meV off.", "The lowest orders that were compared lie within 1 meV per magnetic atom of each other, so in this method the crystal would order only below about 10 K, if at all, unless other pairs of spins couple more strongly.", "The magnetic order is undecided, since the lowest states are too close to rank with confidence. One of them has opposed spins and no net moment, and the values are for another.", "This is the lowest state found from five collinear starts. The list's distances and energies, per magnetic atom, are from rougher runs with fewer k-points, on the structure relaxed from parallel spins. With the full k-points, and relaxed only where that promised a gain, the best other state lies within 0.1 meV per magnetic atom of it. The list leaves out the state without moments, which lies at +641. The atoms that count as magnetic here are 1/3 of the Hg.", "At its size, the gap in r²SCAN is typically 20 to 40% too narrow, by our tests, and can be under half the real one."]}}